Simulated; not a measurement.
{"formula": "BaEr4Si5O17", "space_group": "P2_1/m", "property": "electric field gradients and quadrupole couplings", "method": {"name": "r²SCAN", "program": "our DFT code", "known_error": "In our tests on 74 crystals, 83 quadrupole couplings of various elements lay typically 10% from the measured ones, and within 25% four times in five, though small ones can be far off."}, "notes": ["The gradients are for atoms at rest. Vzz is the tensor's principal value of largest size. A coupling is the size of eQVzz/h, for the isotope's tabulated quadrupole moment Q (Stone, IAEA, INDC(NDS)-0833, 2021). A site's number counts its element's sites in the structure's order.", "Any hyperfine field from the 4f moments of Er is left out.", "The remaining notes are on the crystal's structure and ground state.", "Er is calculated as trivalent, with its 4f electrons held in the core, so their moment and levels are left out. Its PAW file is pslibrary's, regenerated with an added f projector that was set by agreement with VASP.", "The gap in r²SCAN is usually too narrow, but the 4f levels that are left out, above all Pr's and Tb's, can really lie inside a wide gap, and make the real one narrower still."], "caution": "Some of these results are doubtful; see the notes after them.", "structure": {"cell": {"a": 5.488, "b": 19.723, "c": 6.83, "beta": 106.76}, "sites": [["Ba", "2e", 0.2401, 0.25, 0.3107], ["Er", "4f", 0.3025, 0.0384, 0.618], ["Er", "4f", 0.3551, 0.6589, 0.022], ["Si", "2e", 0.0632, 0.25, 0.779], ["Si", "4f", 0.1969, 0.0613, 0.0947], ["Si", "4f", 0.2297, 0.635, 0.4954], ["O", "2a", 0, 0, 0], ["O", "2e", 0.3577, 0.25, 0.9183], ["O", "2e", 0.8614, 0.25, 0.9114], ["O", "4f", 0.0185, 0.1834, 0.6281], ["O", "4f", 0.0397, 0.1289, 0.1114], ["O", "4f", 0.1013, 0.5626, 0.5199], ["O", "4f", 0.3649, 0.6728, 0.7074], ["O", "4f", 0.3711, 0.0735, 0.939], ["O", "4f", 0.3761, 0.0348, 0.3147], ["O", "4f", 0.4216, 0.6288, 0.3525]], "relaxed_in": "r²SCAN", "starting_structure": "a calculated one from the Materials Project"}, "values": {"sites": {"Ba": {"Vzz_1e21_V_per_m2": 9.81, "asymmetry": 0.35, "isotope": "137Ba", "quadrupole_coupling_size_MHz": 56.0, "highest_NQR_line_MHz": 28.6}, "Er1": {"Vzz_1e21_V_per_m2": null}, "Er2": {"Vzz_1e21_V_per_m2": null}, "Si1": {"Vzz_1e21_V_per_m2": 1.7, "asymmetry": 0.98}, "Si2": {"Vzz_1e21_V_per_m2": 2.05, "asymmetry": 0.95}, "Si3": {"Vzz_1e21_V_per_m2": 3.41, "asymmetry": 0.44}, "O1": {"Vzz_1e21_V_per_m2": 9.05, "asymmetry": 0.11, "Vzz_axis": "towards a neighbouring Si", "isotope": "17O", "quadrupole_coupling_size_MHz": 5.6, "highest_NQR_line_MHz": 1.68}, "O2": {"Vzz_1e21_V_per_m2": 4.86, "asymmetry": 0.08, "Vzz_axis": "towards a neighbouring Si", "isotope": "17O", "quadrupole_coupling_size_MHz": 3.01, "highest_NQR_line_MHz": 0.901}, "O3": {"Vzz_1e21_V_per_m2": 5.44, "asymmetry": 0.15, "Vzz_axis": "towards a neighbouring Si", "isotope": "17O", "quadrupole_coupling_size_MHz": 3.37, "highest_NQR_line_MHz": 1.01}, "O4": {"Vzz_1e21_V_per_m2": 7.85, "asymmetry": 0.43, "Vzz_axis": "at 22° to its shortest bond (to Si)", "isotope": "17O", "quadrupole_coupling_size_MHz": 4.86, "highest_NQR_line_MHz": 1.41}, "O5": {"Vzz_1e21_V_per_m2": 4.68, "asymmetry": 0.44, "Vzz_axis": "towards a neighbouring Si", "isotope": "17O", "quadrupole_coupling_size_MHz": 2.9, "highest_NQR_line_MHz": 0.84}, "O6": {"Vzz_1e21_V_per_m2": 4.73, "asymmetry": 0.13, "Vzz_axis": "towards a neighbouring Si", "isotope": "17O", "quadrupole_coupling_size_MHz": 2.93, "highest_NQR_line_MHz": 0.874}, "O7": {"Vzz_1e21_V_per_m2": 4.52, "asymmetry": 0.04, "Vzz_axis": "towards a neighbouring Si", "isotope": "17O", "quadrupole_coupling_size_MHz": 2.8, "highest_NQR_line_MHz": 0.839}, "O8": {"Vzz_1e21_V_per_m2": 4.71, "asymmetry": 0.16, "Vzz_axis": "towards a neighbouring Si", "isotope": "17O", "quadrupole_coupling_size_MHz": 2.92, "highest_NQR_line_MHz": 0.87}, "O9": {"Vzz_1e21_V_per_m2": 5.31, "asymmetry": 0.56, "Vzz_axis": "towards a neighbouring Si", "isotope": "17O", "quadrupole_coupling_size_MHz": 3.28, "highest_NQR_line_MHz": 0.935}, "O10": {"Vzz_1e21_V_per_m2": 4.42, "asymmetry": 0.12, "Vzz_axis": "towards a neighbouring Si", "isotope": "17O", "quadrupole_coupling_size_MHz": 2.74, "highest_NQR_line_MHz": 0.819}}}, "ground_state": {"method": "r²SCAN", "program": "our DFT code", "energy_above_hull_meV_per_atom": 0, "magnetic_order_without_4f_moments": "none"}, "notes_on_the_results": {"notes": ["In 10²¹ V/m², Vzz comes out as +20.2 (asymmetry 0.59) at Er1 and +15.9 (asymmetry 0.25) at Er2. That isn't given as a value, since the 4f electrons are frozen as a round shell, which leaves out their own gradient.", "By Löwdin's projections, O1's p orbital along the axis of Vzz holds 1.60 electrons, and the two across it 1.82 each on average; O3's p orbital along the axis of Vzz holds 1.62 electrons, and the two across it 1.75 each on average; O4's p orbital along the axis of Vzz holds 1.59 electrons, and the two across it 1.80 each on average. These counts move charge from anions to cations, so they compare only between sites with like neighbours, and to about 0.03 electron. In our tests such counts followed large changes of a gradient, but not always those of about 10%.", "Where the asymmetry is near 1, Vzz's sign and axis say little."]}, "run_times": {"this_property": ["Our DFT code, r²SCAN single point with electric field gradients (54 atoms, 60 k-points): 42 s on 16 vCPUs (AMD EPYC).", "Our DFT code, r²SCAN single point (54 atoms, 60 k-points): 73 s on 16 vCPUs (AMD EPYC).", "Together these used 31 vCPU-minutes."]}}